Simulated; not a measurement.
{"formula": "NbSi2", "space_group": "P6_222", "property": "dilute substitutional solute", "of": {"solute": "P"}, "method": {"name": "r²SCAN supercell, relaxed in a fixed cell and corrected for its strain", "program": "dft", "known_error": "In pure non-magnetic metals, plain r²SCAN missed 22 measured heats of solution by 0.13 eV on average and up to 0.5, 32 changes of volume by 0.6 Å³ and up to 3.8, with transition metals' the worst, and 18 bindings with a vacancy by 0.07 eV and up to 0.2, and all three heats at saturation were 0.3 to 0.7 eV too high; no compound was checked."}, "notes": ["One atom of P took the place of one of Si or Nb in a supercell of 72 atoms that repeats every 9.6 Å, and the atoms were relaxed in the fixed cell. Each of two unlike sites was calculated."], "values": {"replaces": "Si", "heat_of_solution_from_its_element_eV": -0.45, "chemical_potential_of_the_replaced_atom_for_that_heat_from_its_element_eV": -0.3, "heat_of_solution_at_saturation_eV": 0.46, "change_of_volume_Å3_per_solute_atom": -1.3, "strongest_binding_with_a_neighbouring_vacancy_that_is_not_rare_at_that_chemical_potential_eV": 0.42, "that_vacancy_is_of": "Si"}, "structure": {"cell": {"a": 4.796, "c": 6.579}, "sites": [["Nb", "3c", 0.5, 0, 0], ["Si", "6i", 0.1584, 0.3168, 0]], "relaxed_in": "r²SCAN", "starting_structure": "a measured one from the Crystallography Open Database"}, "ground_state": {"method": "r²SCAN", "program": "dft", "energy_above_hull_meV_per_atom": 0, "magnetic_order": "none"}, "notes_on_the_results": {"notes": ["Its heat of solution on Si is −0.45 eV, counted from black P (space group Cmce; measured enthalpies usually start from red P or else from white P, which lies higher), so dissolving it gives off heat. That is for the growth of the host that favours the solute most, with a chemical potential, counted from the element at 0 K, of −0.30 eV for Si, in equilibrium with solid Nb₅Si₃ from the Materials Project. The heat would be 3.19 eV on Nb, in the growth that favours each. So those differences needn't be site preferences. The P prefers the site of Si to that of Nb by 4.25 eV where the host is grown poorest in Si, and the site of Si to that of Nb by 3.34 eV where it is poorest in Nb. At saturation the heat on Si is 0.46 eV, with chemical potentials, counted from the elements at 0 K, of −0.61 eV for P and 0.00 eV for Si, in equilibrium with elemental Si and solid NbP from the Materials Project. The higher the heat at saturation, the less dissolves.", "With the P on Si, relaxing moves the nearest atoms: 5 Si by 0.04 Å outwards; 5 Nb by 0.04 Å inwards on average. The P ends 0.03 Å off the site, and as nearest neighbours has 5 Nb at 2.57 to 2.84 Å and 5 Si at 2.59 to 2.90 Å. By the cell's stress and the host's bulk modulus, each atom of P would shrink the crystal by 1.3 Å³, or 9% of a mean atom's volume. This state has no moments, and no run started with one on the solute.", "On Nb the P would change the volume by +2.1 Å³, ends 0.86 Å off the site, and has 5 Si at 2.30 to 2.56 Å and 2 Nb at 2.72 Å.", "Its binding energy with a vacancy of Si at 2.56 Å is 0.42 eV, so they attract. There the P, which is on Si, moves 0.06 Å towards the empty site. With other neighbours it is 0.28 eV for Si at 2.84 Å, 0.25 eV for Si at 2.63 Å, 0.14 eV for Nb at 2.73 Å and 0.11 eV for Nb at 2.84 Å, and no more for the rest. Each is counted from the solute and the vacancy in cells of their own, with every cell corrected for its strain. A lone vacancy takes 2.16 eV on Si and 3.06 eV on Nb, in the growth for which the heat of solution is given. A kind that takes over 0.3 eV more than the cheapest is rare, and its binding doesn't count.", "No site between the atoms was calculated. Each cell was relaxed again after the P, or a lone vacancy's neighbour, had been pushed 0.3 Å off its place, so that no symmetry could hold it. That lowered the cell's energy by 0.88 eV for the lone P on Nb, and the results above are for that form. A lower form may still have been missed. Zero-point motion and the entropy of vibrations are left out."]}, "run_times": {"this_property": ["Choice of a supercell: 3 s on 16 vCPUs (AMD EPYC).", "r²SCAN single point, 3 runs (9 atoms, 1,440 k-points): 15 to 34 s each on 4 vCPUs, summing to 69 s.", "r²SCAN single point, 22 runs: from 30 s (71 atoms, 18 k-points, spin-polarised) to 4.2 min (71 atoms, 180 k-points) on 16 vCPUs (AMD EPYC), summing to 42 min.", "r²SCAN relaxation in a fixed cell, 31 runs (18 k-points): from 23 s (71 atoms, 5 steps) to 80 s (72 atoms, 10 steps) on 16 vCPUs, summing to 21 min.", "Together these used 17 vCPU-hours.", "Its runs, timed or not, include those on the perfect crystal, but not any shared ones behind its elements' energies and its competing phases."]}}